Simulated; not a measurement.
{"formula": "C15H19NO3S", "space_group": "P-1", "property": "effective masses", "method": {"name": "r²SCAN+rVV10 without spin–orbit coupling or phonons, as the bare bands' conductivity masses, averaged over each edge's carriers at 300 K", "program": "The DFT code and BoltzTraP2 26.3.1"}, "notes": ["A carrier's mass is the harmonic mean over directions.", "The distance to the next band is the least at one k-point, among the states within 0.1 eV of the edge.", "A density-of-states mass gives the effective density of states at 300 K, and can lie under the conductivity mass where a band isn't parabolic.", "Values are capped at 50 mₑ. A heavier mass is only rough, and the interpolation's noise can make it far too light.", "Coordinates of k are in the reciprocal axes of the conventional cell.", "The remaining notes are on the crystal's structure and ground state.", "In a crystal of molecules, the gap in r²SCAN+rVV10 was typically 35 to 45% narrower than by G₀W₀ in our tests."], "structure": {"cell": {"a": 7.625, "b": 9.454, "c": 9.601, "alpha": 94.41, "beta": 102.05, "gamma": 97.64}, "sites": [["C", "2i", 0.0183, 0.0173, 0.1954], ["C", "2i", 0.0279, 0.2119, 0.6853], ["C", "2i", 0.0912, 0.9103, 0.2735], ["C", "2i", 0.1323, 0.1317, 0.1622], ["C", "2i", 0.139, 0.1683, 0.5766], ["C", "2i", 0.2027, 0.5438, 0.1204], ["C", "2i", 0.2199, 0.4062, 0.4804], ["C", "2i", 0.2444, 0.8877, 0.9142], ["C", "2i", 0.264, 0.5315, 0.7327], ["C", "2i", 0.2789, 0.9249, 0.3196], ["C", "2i", 0.2811, 0.3011, 0.5877], ["C", "2i", 0.2994, 0.3746, 0.7446], ["C", "2i", 0.3195, 0.1428, 0.21], ["C", "2i", 0.3938, 0.0405, 0.29], ["C", "2i", 0.4848, 0.3739, 0.8399], ["H", "2i", 0.0611, 0.7147, 0.3635], ["H", "2i", 0.0557, 0.141, 0.4682], ["H", "2i", 0.0769, 0.2114, 0.0982], ["H", "2i", 0.0714, 0.3951, 0.4531], ["H", "2i", 0.1131, 0.4886, 0.1801], ["H", "2i", 0.1202, 0.5317, 0.731], ["H", "2i", 0.1686, 0.6508, 0.1056], ["H", "2i", 0.1981, 0.7841, 0.8494], ["H", "2i", 0.2114, 0.882, 1.0192], ["H", "2i", 0.1927, 0.4818, 0.0175], ["H", "2i", 0.2026, 0.0753, 0.608], ["H", "2i", 0.2242, 0.2254, 0.869], ["H", "2i", 0.2711, 0.39, 0.3836], ["H", "2i", 0.335, 0.8436, 0.3818], ["H", "2i", 0.3439, 0.6051, 0.8234], ["H", "2i", 0.3901, 0.9157, 0.9274], ["H", "2i", 0.4056, 0.2323, 0.1825], ["H", "2i", 0.4113, 0.2744, 0.573], ["H", "2i", 0.4604, 0.9506, 0.672], ["O", "2i", 0.1657, 0.998, 0.8425], ["O", "2i", 0.3828, 0.5531, 0.2086], ["O", "2i", 0.4897, 0.6848, 0.0511], ["N", "2i", 0.1623, 0.2949, 0.8071], ["S", "2i", 0.3139, 0.5853, 0.5674]], "relaxed_in": "r²SCAN+rVV10", "starting_structure": "a measured one from the Crystallography Open Database"}, "values": {"electron_mass_mₑ": 5.0, "electron_masses_by_direction_mₑ": {"at 22° from [110]": 3.4, "at 9° from [101]": 4.1, "at 6° from [1−1−1]": 15}, "electron_density_of_states_mass_mₑ": 6.5, "effective_density_of_conduction_states_at_300_K_per_cm3": 4.2e+20, "conduction_bottom_at": "near k = (−0.28, 0.04, 0.29)", "distance_to_the_next_conduction_band_eV": 0.0, "hole_mass_mₑ": 8.9, "hole_masses_by_direction_mₑ": {"along a": 3.4, "at 21° from c": 43, "at 18° from the normal to the ac plane": "over 50"}, "hole_density_of_states_mass_mₑ": 7.8, "effective_density_of_valence_states_at_300_K_per_cm3": 5.5e+20, "valence_top_at": "zone-boundary point k = (−0.5, 0.5, 0.5)", "distance_to_the_next_valence_band_eV": 0.15}, "ground_state": {"method": "r²SCAN+rVV10", "program": "dft", "energy_above_hull_meV_per_atom": 178, "magnetic_order": "none"}, "notes_on_the_results": {"notes": ["Holes, whose edge lies at the zone-boundary point k = (−0.5, 0.5, 0.5): 3.37 mₑ along a, 42.6 at 21° from c and 62 at 18° from the normal to the ac plane, with a harmonic mean of 8.93. Their density-of-states mass, with all bands and valleys, is 7.85 mₑ. At the edge's own wavevector, the next band lies 0.38 eV lower. Among the states within 0.1 eV of the edge, that vertical distance falls to about 0.15 eV.", "The remaining notes are on the crystal's structure and ground state.", "Its volume ends 7% smaller than in the measured structure from which it began. The calculation leaves out thermal and zero-point expansion."], "on_the_method": {"known_error": "We have no test on crystals of molecules or on bands as narrow as its electrons' and holes', whose masses depend strongly on the functional, and whose real carriers often hop as small polarons."}}, "run_times": {"this_property": ["r²SCAN+rVV10 single point with band energies, 6 runs (78 atoms, 18 k-points): from 7 s (bands at 1 k-point) to 99 s (bands at 320 k-points) on 16 vCPUs, summing to 5.0 min.", "BoltzTraP2, band interpolation and Boltzmann transport (78 atoms, 9 bands, 555 irreducible k-points): 5 s on 4 vCPUs (AMD EPYC).", "Together these used 80 vCPU-minutes."]}}